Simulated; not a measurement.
{"material": "amorphous SiO₂/largely crystalline HfO₂ with an oxide layer of Ca, at 3.6×10¹⁴ cations/cm²", "family": "thinner and thicker dipole layers between amorphous silica and largely crystalline hafnia", "design": {"dopant": "Ca", "codopant": null, "share": 50, "cations": 4}, "added_cations_1e14_per_cm2": {"Ca": 3.63}, "method": "Learned potentials made this structure. NEP89 quenched the two films, and PET-MAD relaxed them, and then, with every mass set to 25 u, melted the middle of the stack at 5000 K, held it at 3200 K for 4.5 ps, cooled it to 1400 K in 9 ps and then to 100 K, and relaxed it. r²SCAN at 500 eV (PAW, Γ point, dipole correction) then relaxed it for up to 12 steps, towards 0.12 eV/Å. Atoms tagged 0 stayed where the potentials put them, and those tagged 2 moved as one body. The undoped stacks' and crystalline oxides' values were calculated beforehand in the DFT code, with the same PAW files. A threshold shift is the vacuum step of a blank, which is the same stack with a layer of HfO₂, less this stack's. The blank's layer has as many cations as this one. What HSE06 adds to the blank is taken from a blank with eight. No cell was tested for whether bonds still join the silica to the hafnia.", "check_against_measurements": "At this dose the method failed its check. With La, Al and Y, mean shifts from the blank were 0.165 V off, where predicting no shift gives 0.166, though the three came out in the measured order. From the stack with no layer, which wasn't the check's zero, they were 0.05 V off. The measured values were interpolated or scaled from other doses, and the other elements and quantities are unchecked at this one. No measured shift was compared for Ca.", "limits": "There is no silicon channel, gate metal or fixed charge, and the layer was put at the interface by hand. The potentials have no explicit long-range electrostatics. PET-MAD's energies favour large dipoles more than r²SCAN's do, so it probably exaggerates differences between layers. The slab's free faces can set its gap. The melt's height is fixed by an assumed volume for each oxide, which the added thickness mostly repeats.", "note": "This is one small glass. Its step scatters from glass to glass by 0.6 to 1.2 V, depending on the layer, so only the mean of many is a prediction. A state's shares are as the DFT code divides it among the atoms, and another division would give other shares.", "zero_of_the_shifts": "The blank only adds HfO₂ to HfO₂, which should shift nothing, yet its vacuum step lies 0.21 ± 0.05 V from that of the stack with no layer, for an unknown cause. So the zero of these shifts is unsure by about that much, and those from the blank were mostly more negative than the measured ones.", "threshold_shift_of_all_cells_V": {"mean": -0.455, "standard_error": 0.08, "cells": 128, "mean_from_the_stack_with_no_layer": -0.241}, "r2SCAN": {"vacuum_step_hafnia_less_silica_eV": -3.273, "slab_gap_eV": 2.781, "highest_filled_state_shares": {"Si": 0.03, "O": 0.95, "Hf": 0.0, "Ca": 0.02}, "lowest_empty_state_shares": {"Si": 0.0, "O": 0.39, "Hf": 0.61, "Ca": 0.0}, "threshold_shift_V": 1.833, "largest_force_left_eV_per_angstrom": 0.102, "dopants": {"Ca": {"effective_coordination_number": 4.42, "oxygen_bond_angstrom": 2.312, "share_of_its_oxygens_on_Si": 0.67, "share_of_its_oxygens_on_Hf": 0.4}}, "Si_O_Si_bridges": 39, "oxygens_on_one_Si": 19, "O_O_bonds": 0}, "structure_from_the_learned_potentials": {"cell_angstrom": [10.5, 10.5, 28.0], "elements": "Si Si Si O O Si O Si O O O O O Si O Si O Si O O O Si O O Si O O O O O Si Si Si O Si Si O Si O O O O Si O Si O O O O O Si Si O O O Si Si O O O Si O O Si O O O O O O O O O O Hf O Hf Hf Hf O O Hf O O O O O O Hf Hf O Hf Hf O O Hf Hf O O Hf Hf Hf O O O Hf O Hf O Hf Hf O O O O O Hf O O Hf O O O O O O O O O O Hf O O O O O Hf O O Hf O O O Hf Ca O O Ca Ca O Ca O", "tags": "01111111100001010101110111110010001100111110011111000000000100001001011121112222112112211221212212122121211122121112112211112121121122212122222111111111", "positions_angstrom": [[6.223, 4.49, 6.738], [5.53, 4.556, 9.617], [9.124, 2.007, 11.067], [5.635, 3.72, 10.985], [8.948, 8.496, 12.903], [2.507, 5.321, 10.157], [1.136, 4.691, 9.607], [10.092, 7.336, 12.663], [9.409, 5.866, 12.768], [4.187, 0.811, 6.088], [7.568, 8.087, 6.19], [6.368, 3.982, 8.266], [7.666, 4.291, 5.99], [4.659, 4.494, 17.952], [9.73, 7.758, 7.671], [2.173, 3.976, 13.046], [4.166, 2.169, 8.282], [5.005, 9.776, 14.139], [9.373, 4.705, 7.925], [4.944, 0.64, 14.953], [4.183, 9.94, 12.727], [3.688, 8.641, 11.857], [4.89, 8.663, 6.543], [0.811, 7.379, 13.714], [7.375, 8.194, 13.12], [6.044, 6.027, 10.101], [6.664, 7.327, 11.956], [6.657, 9.308, 10.648], [3.679, 10.112, 8.381], [10.27, 10.38, 7.398], [7.309, 10.374, 9.633], [9.988, 9.17, 8.412], [6.169, 7.696, 6.998], [6.127, 0.39, 8.563], [6.132, 7.725, 10.275], [6.594, 5.994, 15.042], [9.416, 6.224, 5.641], [9.2, 7.764, 6.136], [10.407, 1.095, 11.226], [3.864, 4.836, 9.415], [5.164, 5.668, 14.512], [2.258, 9.173, 11.263], [1.378, 8.158, 10.31], [8.571, 9.499, 9.089], [10.389, 3.931, 8.937], [7.359, 7.278, 14.457], [7.806, 1.186, 10.467], [9.454, 3.292, 10.085], [2.302, 6.91, 9.906], [6.554, 9.517, 13.647], [9.216, 4.729, 6.295], [3.746, 9.859, 6.761], [6.428, 7.874, 8.622], [5.076, 3.48, 6.133], [2.205, 9.547, 6.221], [0.645, 10.102, 6.065], [0.906, 2.618, 6.396], [0.977, 9.071, 9.032], [0.717, 1.18, 5.593], [2.628, 5.04, 11.795], [3.995, 2.358, 6.662], [5.842, 6.102, 6.7], [2.51, 2.918, 6.27], [4.596, 0.791, 9.044], [4.225, 0.972, 10.576], [0.59, 2.769, 8.016], [10.373, 3.712, 5.719], [0.104, 7.628, 11.138], [10.183, 8.895, 5.37], [4.604, 6.05, 18.612], [8.508, 2.69, 12.466], [3.176, 2.738, 12.86], [9.881, 4.64, 20.808], [0.642, 3.515, 12.811], [8.355, 4.698, 16.84], [1.189, 5.959, 19.014], [1.132, 0.505, 21.101], [6.38, 8.413, 22.198], [2.876, 3.167, 22.2], [6.38, 9.887, 20.809], [6.874, 6.291, 16.672], [9.924, 1.821, 18.474], [6.38, 1.915, 20.615], [3.234, 9.088, 17.823], [8.16, 5.829, 18.91], [4.628, 1.87, 22.573], [1.13, 1.875, 22.573], [5.941, 8.932, 17.535], [6.446, 2.206, 18.53], [9.88, 3.169, 22.2], [2.882, 9.89, 20.814], [1.275, 4.66, 16.401], [6.377, 3.165, 22.2], [10.004, 3.862, 15.546], [1.13, 7.123, 22.574], [9.883, 8.418, 22.202], [4.654, 10.402, 16.904], [2.881, 1.917, 20.615], [6.35, 1.08, 16.979], [4.63, 0.503, 21.1], [4.628, 5.752, 21.093], [9.915, 7.057, 18.551], [6.383, 7.163, 20.611], [4.583, 3.375, 19.142], [8.126, 1.87, 22.571], [2.492, 7.608, 14.746], [4.32, 8.736, 15.196], [1.407, 10.084, 17.139], [8.131, 7.12, 22.567], [1.13, 5.756, 21.097], [6.663, 7.356, 18.389], [1.126, 4.317, 22.627], [6.101, 4.016, 17.37], [2.85, 1.061, 16.909], [4.545, 8.012, 10.673], [4.629, 4.311, 22.621], [9.395, 4.077, 13.557], [8.407, 3.103, 18.001], [9.886, 1.919, 20.616], [2.881, 8.416, 22.2], [8.4, 8.332, 18.255], [0.96, 3.168, 17.881], [10.038, 5.864, 16.941], [4.604, 0.878, 18.871], [8.129, 4.313, 22.622], [10.07, 0.494, 16.992], [9.883, 9.89, 20.813], [3.252, 4.072, 17.224], [8.118, 0.824, 19.008], [6.379, 4.637, 20.808], [2.64, 7.307, 18.407], [0.85, 8.435, 18.251], [4.632, 7.118, 22.567], [2.879, 7.167, 20.613], [9.891, 7.169, 20.614], [1.244, 0.826, 19.012], [8.129, 5.752, 21.096], [2.296, 6.549, 16.549], [2.877, 4.639, 20.812], [8.13, 0.501, 21.1], [4.632, 9.56, 22.625], [8.129, 9.562, 22.626], [1.132, 9.565, 22.63], [2.834, 2.265, 18.514], [2.054, 1.1, 11.519], [2.102, 4.745, 14.53], [7.655, 4.699, 14.902], [4.971, 5.671, 12.291], [7.972, 10.071, 16.939], [3.488, 7.478, 12.956], [5.31, 1.963, 12.214], [1.634, 9.24, 15.419]]}, "structure_after_r2SCAN": {"cell_angstrom": [10.5, 10.5, 28.0], "elements": "Si Si Si O O Si O Si O O O O O Si O Si O Si O O O Si O O Si O O O O O Si Si Si O Si Si O Si O O O O Si O Si O O O O O Si Si O O O Si Si O O O Si O O Si O O O O O O O O O O Hf O Hf Hf Hf O O Hf O O O O O O Hf Hf O Hf Hf O O Hf Hf O O Hf Hf Hf O O O Hf O Hf O Hf Hf O O O O O Hf O O Hf O O O O O O O O O O Hf O O O O O Hf O O Hf O O O Hf Ca O O Ca Ca O Ca O", "tags": "01111111100001010101110111110010001100111110011111000000000100001001011121112222112112211221212212122121211122121112112211112121121122212122222111111111", "positions_angstrom": [[6.223, 4.49, 6.738], [5.538, 4.528, 9.586], [9.163, 1.941, 11.011], [5.671, 3.688, 10.949], [9.181, 8.388, 12.787], [2.562, 5.298, 10.06], [1.142, 4.693, 9.611], [10.305, 7.202, 12.597], [9.626, 5.737, 12.709], [4.187, 0.811, 6.088], [7.568, 8.087, 6.19], [6.368, 3.982, 8.266], [7.666, 4.291, 5.99], [5.13, 4.369, 17.749], [9.73, 7.758, 7.671], [2.383, 3.891, 12.904], [4.166, 2.169, 8.282], [5.282, 9.701, 13.993], [9.373, 4.705, 7.925], [5.28, 0.575, 14.798], [4.366, 9.862, 12.656], [3.801, 8.608, 11.776], [4.89, 8.663, 6.543], [1.004, 7.267, 13.678], [7.605, 8.117, 12.99], [6.054, 5.992, 10.071], [6.832, 7.257, 11.865], [6.69, 9.292, 10.655], [3.679, 10.112, 8.381], [10.27, 10.38, 7.398], [7.304, 10.361, 9.621], [9.988, 9.17, 8.412], [6.169, 7.696, 6.998], [6.127, 0.39, 8.563], [6.2, 7.691, 10.238], [6.923, 5.896, 14.934], [9.416, 6.224, 5.641], [9.2, 7.764, 6.136], [10.434, 1.007, 11.107], [3.892, 4.769, 9.317], [5.472, 5.554, 14.474], [2.344, 9.11, 11.237], [1.486, 8.114, 10.226], [8.571, 9.499, 9.089], [10.389, 3.931, 8.937], [7.608, 7.212, 14.338], [7.792, 1.179, 10.467], [9.472, 3.276, 10.094], [2.418, 6.89, 9.762], [6.823, 9.452, 13.509], [9.216, 4.729, 6.295], [3.746, 9.859, 6.761], [6.428, 7.874, 8.622], [5.076, 3.48, 6.133], [2.205, 9.547, 6.221], [0.645, 10.102, 6.065], [0.906, 2.618, 6.396], [0.977, 9.071, 9.032], [0.717, 1.18, 5.593], [2.753, 5.002, 11.698], [3.995, 2.358, 6.662], [5.842, 6.102, 6.7], [2.51, 2.918, 6.27], [4.596, 0.791, 9.044], [4.24, 0.938, 10.575], [0.59, 2.769, 8.016], [10.373, 3.712, 5.719], [0.29, 7.46, 11.074], [10.183, 8.895, 5.37], [5.076, 5.916, 18.428], [8.644, 2.584, 12.468], [3.383, 2.661, 12.772], [10.381, 4.511, 20.599], [0.87, 3.359, 12.693], [8.77, 4.59, 16.694], [1.666, 5.829, 18.807], [1.632, 0.376, 20.892], [6.881, 8.284, 21.989], [3.377, 3.038, 21.992], [6.881, 9.758, 20.6], [7.291, 6.191, 16.543], [10.385, 1.715, 18.273], [6.88, 1.786, 20.407], [3.691, 8.969, 17.639], [8.657, 5.728, 18.724], [5.129, 1.741, 22.364], [1.631, 1.746, 22.364], [6.411, 8.823, 17.356], [6.927, 2.07, 18.317], [10.38, 3.04, 21.992], [3.382, 9.761, 20.606], [1.653, 4.554, 16.258], [6.878, 3.037, 21.991], [10.327, 3.715, 15.458], [1.631, 6.994, 22.365], [10.384, 8.289, 21.993], [5.108, 10.281, 16.717], [3.381, 1.788, 20.406], [6.828, 0.957, 16.764], [5.13, 0.374, 20.891], [5.128, 5.623, 20.885], [10.402, 6.964, 18.342], [6.884, 7.035, 20.402], [5.07, 3.245, 18.94], [8.626, 1.742, 22.363], [2.735, 7.527, 14.615], [4.648, 8.659, 15.074], [1.864, 9.985, 16.992], [8.632, 6.992, 22.358], [1.63, 5.628, 20.889], [7.153, 7.279, 18.215], [1.627, 4.188, 22.418], [6.578, 3.886, 17.174], [3.313, 0.948, 16.744], [4.617, 7.989, 10.582], [5.129, 4.183, 22.413], [9.642, 3.938, 13.465], [8.862, 3.008, 17.885], [10.387, 1.791, 20.408], [3.381, 8.287, 21.991], [8.892, 8.227, 18.02], [1.421, 3.049, 17.718], [10.472, 5.784, 16.735], [5.1, 0.745, 18.685], [8.629, 4.184, 22.414], [10.534, 0.389, 16.816], [10.383, 9.761, 20.605], [3.704, 3.968, 17.05], [8.596, 0.687, 18.804], [6.88, 4.508, 20.599], [3.133, 7.18, 18.206], [1.341, 8.331, 18.108], [5.132, 6.99, 22.358], [3.379, 7.038, 20.405], [10.391, 7.04, 20.406], [1.716, 0.721, 18.826], [8.629, 5.623, 20.887], [2.7, 6.436, 16.382], [3.377, 4.511, 20.603], [8.63, 0.373, 20.892], [5.133, 9.431, 22.416], [8.629, 9.433, 22.417], [1.633, 9.437, 22.422], [3.306, 2.164, 18.312], [2.076, 1.096, 11.46], [2.362, 4.66, 14.381], [7.995, 4.622, 14.781], [5.143, 5.593, 12.244], [8.452, 9.952, 16.677], [3.677, 7.402, 12.856], [5.474, 1.88, 12.128], [1.967, 9.2, 15.244]]}, "run_times": ["melt and quench of 2 cells with the learned potential PET-MAD, 64 runs (152 atoms): 1,801 to 5,402 s each on 4 vCPUs (AMD EPYC, Intel Xeon).", "r²SCAN relaxation, 128 runs (152 atoms): 85 to 883 s each on 16 vCPUs (AMD EPYC, Intel Xeon).", "HSE06 single point, 4 runs (152 atoms): 352 to 643 s each on 16 vCPUs (AMD EPYC, Intel Xeon)."]}